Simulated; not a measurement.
{"formula": "BaSr3Pd", "space_group": "Cmc2_1", "property": "magnetic ground state among collinear orders", "method": {"name": "r²SCAN+rVV10", "program": "dft", "known_error": "On metals with no moment on V to Ni or in an f shell in our tests, it told rightly whether a magnet has a net moment or is an antiferromagnet in 4 of 7, gave moments to 7 of 18 that have no magnetic order, and made weak magnets' moments several times too large. Its competing phases and elements may have used any of our builds. Put on one zero, their energies agreed within 0.13 meV per atom in nine of ten, but about one magnetic run in fifty ended in another state."}, "caution": "Some of these results are doubtful; see the notes after them.", "structure": {"cell": {"a": 8.618, "b": 15.171, "c": 7.2}, "sites": [["Ba", "4a", 0, 0.0843, 0], ["Sr", "4a", 0, 0.4156, 0.4681], ["Sr", "8b", 0.2473, 0.3287, 0.9849], ["Pd", "4a", 0, 0.2503, 0.2389]], "relaxed_in": "r²SCAN+rVV10", "starting_structure": "a calculated one from the Open Quantum Materials Database"}, "values": {"magnetic_order": "ferromagnetic", "kind_of_order_is_decided_in_this_method": false, "net_moment_μB_per_formula_unit": 0.3, "magnetisation_T": 0.015, "spin_polarisation_at_fermi_level_percent": -30, "list_of_orders": [{"order": "parallel spins", "energy_meV_per_magnetic_atom": 0}, {"order": "no moments", "energy_meV_per_magnetic_atom": 13.1}]}, "ground_state": {"method": "r²SCAN+rVV10", "program": "dft", "energy_above_hull_meV_per_atom": 5}, "notes_on_the_results": {"notes": ["By their coarse meshes of k-points, the list's energies can be several meV off.", "The polarisation is averaged over about 0.1 eV, and is negative since it favours the minority spin.", "The magnetic order is undecided, since no order with opposed spins was tried. The values are for parallel spins. The moment lies between the atoms. DFT often gives a metal weak moments that the real one lacks, so this one's may not be real.", "This is the lowest state found from two collinear starts. The list's distances and energies, per Pd, are from rougher runs with fewer k-points, on the structure relaxed from parallel spins. With the two compared states relaxed and with the full k-points, the best other state lies 24 meV per Pd higher. Most of the moment lies outside the spheres of the atoms that count as magnetic, so these energies aren't couplings between those atoms' spins."]}}